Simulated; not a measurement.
{"formula": "CsLiSO4", "space_group": "Pnma", "property": "point defect", "of": {"defect": "Zn on Li's site"}, "method": {"name": "r²SCAN supercell at one k-point, searched from several starting structures in PBEsol, relaxed in VASP, given its energies by single points in our DFT code, corrected for its size, and set against HSE06's band edges", "program": "VASP 6.6.1 for the supercells' structures, with our DFT code for their energies, our DFT code for the band edges and the permittivity, and pydefect 0.10.1 for the correction", "known_error": "Twenty donors' levels were 0.15 eV from measured ones on average, but the seven deeper than 0.1 eV were 0.4 off and the worst 1.4; formation energies were 0.5 eV off for Schottky and Frenkel pairs, nearly all in halides, and a like calculation of neutral oxygen vacancies was 0.8 eV off. All those tests but the oxygen vacancies' had VASP's energies for the supercells, and not our DFT code's. The cells weren't relaxed again in our DFT code, which would usually change the energies only slightly. A capture's relaxation and emission peak are more sensitive to that."}, "notes": ["The remaining notes are on the crystal's structure and ground state.", "The gap in r²SCAN is typically 20 to 30% too narrow, by our tests."], "caution": "Some of these results are doubtful; see the notes after them.", "values": {"host_band_gap_eV": 7.13, "stable_charges": [1, -1], "transition_levels": [{"charges": "+1/-1", "above_valence_band_eV": 4.96, "below_conduction_band_eV": 2.17}], "formation_energy_with_fermi_level_at_valence_band_top_eV": {"+1": -2.58, "0": 2.69, "-1": 7.34}, "formation_energy_with_fermi_level_in_mid_gap_eV": 0.98, "growth_for_these_energies": {"favours_the_defect": "most", "chemical_potentials_from_elements_at_0_K_eV": {"Zn": -1.35, "Li": -3.12}, "in_equilibrium_with": ["solid Cs₂SO₄ from the Materials Project", "solid ZnO from the Materials Project", "solid ZnS from the Materials Project", "solid Cs₂Zn₂(SO₄)₃ from OQMD"]}, "capture_of_a_carrier": {"charge_before": -1, "captures": "hole", "zero_phonon_line_eV": 4.65, "relaxation_energy_eV": 2.1, "mean_phonon_energy_meV": 37, "huang_rhys_factor": 56.6, "classical_barrier_to_nonradiative_capture_eV": 0.77, "emission_peak_if_radiative_eV": 2.55, "emission_width_at_300_K_eV": 0.84}}, "structure": {"cell": {"a": 8.659, "b": 5.456, "c": 9.567}, "sites": [["Cs", "4c", 0.0034, 0.25, 0.2184], ["Li", "4c", 0.3204, 0.25, 0.9171], ["S", "4c", 0.2091, 0.25, 0.5798], ["O", "4c", 0.0391, 0.25, 0.5783], ["O", "4c", 0.2653, 0.25, 0.7255], ["O", "8d", 0.2316, 0.5291, 0.0071]], "relaxed_in": "r²SCAN", "starting_structure": "a measured one from the Crystallography Open Database"}, "ground_state": {"method": "r²SCAN", "program": "our DFT code", "energy_above_hull_meV_per_atom": 0, "magnetic_order": "none"}, "notes_on_the_results": {"notes": ["The perfect crystal gains by a distortion that a defect or a carrier set off in another calculation, so it is probably unstable at 0 K, and these numbers are for the undistorted form.", "Charges from +1 to −1 were calculated, in a supercell of 56 atoms whose images lie 10.2 Å apart. There, at one mean-value k-point, away from Γ, VASP relaxed twelve defect structures with PBEsol, and then, with r²SCAN, the best at each charge that the defect held. A relaxation stops, often at its first step in the second functional, once it is predicted to gain under 4 meV more in the first or 8 meV in the second, and that gain is counted. One that runs out of steps may have up to 50 meV left. The size correction (after Kumagai and Oba) uses a static permittivity taken as 6.2 to 8.7 by axis. In our DFT code's perturbation theory with r²SCAN a polar vibration is imaginary, at 39i cm⁻¹, so the crystal has no static permittivity of its own, and that vibration is taken as real and very soft.", "Aligned by the mean electrostatic potential, HSE06's valence-band top lies 0.84 eV below r²SCAN's, and its conduction-band bottom 0.18 eV above r²SCAN's, whose gap is 6.11 eV with the supercell's settings. Unless it is said below, a deep level stays put while those edges move, so its depth changes by that edge's shift.", "The formation energies and levels are from single points in our DFT code with r²SCAN, at the same k-point, on the structures that VASP relaxed: the perfect cell's and the defect's at charges of +1, 0 and −1. The elements' energies are our DFT code's too, as the chemical potentials are. The structures, the spins, the orbitals that decide which states count and the relaxation that follows a capture are VASP's. So are r²SCAN's own gap and band edges above, and the energy by which the perfect crystal traps a carrier, which therefore compares only roughly with the energies here.", "The level (+1/−1) takes more than one electron at once (negative U), and there the charge 0 lies 0.31 eV higher.", "At a charge of +1, it has 4 O at 1.92 to 1.95 Å, where Li had 4 O at 1.90 Å. At a charge of −1, it has 3 O at 2.61 to 2.67 Å, where Li had 4 O at 1.90 Å (of which 1 O is now 3.36 Å away), and lies 1.5 Å off the site, and 4 O atoms have moved 0.9 to 1.2 Å off their sites.", "At a charge of −1 the defect can capture a hole from the valence-band top, which frees 4.65 eV. The atoms then move, by 10.3 amu^½ Å in mass-weighted distance, and give 2.10 eV to phonons, so the emission peaks at 2.55 eV. Of that relaxation, 0.56 eV is the correction for the cell's size, mostly for the ions' polarisation beyond it. The motion and its forces are only those within the cell. By the forces that set off that motion, the phonons' mean energy is 37 meV, and so the Huang–Rhys factor is 57. That makes the band 0.66 eV wide at half its height in the cold, and 0.84 eV at 300 K. The two states' parabolas cross 0.77 eV up, which is the classical barrier to capture without light. Any error in HSE06's gap passes into these energies. This capture is at the level (0/−1), 4.65 eV above the valence-band top and 2.48 eV below the conduction-band bottom. That isn't among the levels above, since the state at a charge of 0 misses being stable by 0.31 eV where it comes nearest. In that state, with one unpaired electron and 60% of the atoms' spin on one Zn, it has 4 O at 2.17 to 2.20 Å, where Li had 4 O at 1.90 Å, and lies 0.5 Å off the site, and 3 O atoms have moved 0.8 to 0.9 Å off their sites. Stiff modes rule the phonons' mean energy, so the Huang–Rhys factor is a lower bound. The hole is taken from its band's edge, though by this method it first traps itself in this crystal, by 1.08 eV, which would lower the zero-phonon line by as much. In our tests in GaN, this method's emission peaks were 0.15 to 0.9 eV too low.", "At a charge of 0 and −1 at least one starting structure didn't settle, or rearranged the whole cell, and is left out.", "O₂ is taken as no richer than at 1000 K and 1 bar, and all else is at 0 K. With the Fermi level less than 2.58 eV above the valence-band top its energy is below zero, so it would form until it had pushed the Fermi level back.", "Only the nearest neighbours are listed, so longer bonds may be left out. HSE06 often makes so wide a gap too narrow, by a few tenths of an eV or, in the widest, by over 2 eV, so levels may lie further from one edge or both than is given, and one just inside the true gap may be missed. The edges' error also passes into the formation energies of charged states, and of those with a shallow or localised carrier.", "Another form of this crystal is 1 meV per atom lower, so this one may be unstable to a distortion that this supercell can't hold."]}, "run_times": {"this_property": ["Our DFT code, r²SCAN single point (28 atoms, 24 k-points): 15 s on 4 vCPUs (AMD EPYC).", "Our DFT code, HSE06 single point (28 atoms, 18 k-points): 75 s on 16 vCPUs (AMD EPYC).", "Our DFT code, r²SCAN single point with band energies (28 atoms, 54 k-points, bands at 4 k-points): 20 s on 4 vCPUs (AMD EPYC).", "Our DFT code, r²SCAN DFPT Γ-point phonons, permittivity and Born charges with their ground state (28 atoms, 24 k-points, further k-points of its own for the field's response): 76 s on 16 vCPUs (AMD EPYC).", "pydefect, finite-size charge corrections, 14 runs: 2 to 3 s each on 4 vCPUs, summing to 31 s.", "Our DFT code, r²SCAN single point, 4 runs (56 atoms, 1 k-point): from 12 s to 20 s (spin-polarised) on 4 vCPUs (Intel Xeon), summing to 59 s.", "Its runs, timed or not, include those on the perfect crystal, and any on an element, but not those behind its hull of competing phases."]}}